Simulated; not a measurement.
{"formula": "In3Al5O12", "space_group": "Ia-3d", "property": "surface energy and band edges", "of": {"face": "(1 1 0)", "terminations": ["O, with InAlO at 0.46 Å and O at 0.82 Å beneath it as cut", "O, with O at 0.87 Å beneath it as cut"]}, "method": {"name": "r²SCAN on a slab", "program": "dft"}, "notes": ["The cut isn't flat, but goes round some atoms.", "The cut breaks 12.1 In–O (2.26 to 2.38 Å) and 8.1 Al–O (1.76 to 1.91 Å) bonds per nm², for the two new faces together.", "The slab's two sides differ, so its energy and stress are their means, and any pair of numbers is in the order of the terminations.", "The slab is bare and stoichiometric. A learned potential (PET-OMat) chose its cut.", "The remaining notes are on the crystal's structure and ground state.", "The gap in r²SCAN is typically 20 to 30% too narrow, by our tests."], "caution": "Some of these results are doubtful; see the notes after them.", "values": {"mean_surface_energy_J_per_m2": null, "ionisation_energy_eV": null, "electron_affinity_eV": null}, "structure": {"cell": {"a": 11.834}, "sites": [["In", "24c", 0.125, 0, 0.25], ["Al", "16a", 0, 0, 0], ["Al", "24d", 0.375, 0, 0.25], ["O", "96h", 0.0287, 0.0521, 0.6499]], "relaxed_in": "r²SCAN", "starting_structure": "a calculated one from the Alexandria database", "slab": {"atoms": 240, "thickness_A": 25.1, "surface_cell": {"a": 10.25, "b": 10.25, "gamma": 109.5}}}, "ground_state": {"method": "r²SCAN", "program": "dft", "energy_above_hull_meV_per_atom": 48, "magnetic_order": "none"}, "notes_on_the_results": {"notes": ["As cut, the slab has an electric field inside, from a polar cut or from charge that passes between its sides, and it wasn't relaxed. Another termination of this face needn't have one. Such a field tilts a slab's levels, and makes its energy depend on its thickness. So its figures are unreliable, and none is given as a value."], "on_the_method": {"known_error": "None applies, since it gives no value."}}, "run_times": {"this_property": ["The learned potential PET-OMat, first guess at the structure, which DFT may not use (80 atoms): 13 s on 4 vCPUs (AMD EPYC).", "The learned potential PET-OMat, screening and relaxations of candidate slabs, 4 runs: from 9 s (at most 128 atoms) to 9.1 min (at most 200 atoms, 2 faces) on 16 vCPUs (AMD EPYC), summing to 16 min.", "r²SCAN single point, 11 runs: from 42 s (160 atoms, 4 k-points, cell with vacuum) to 21 min (240 atoms, 25 k-points, cell with vacuum) on 16 vCPUs, summing to 65 min.", "r²SCAN single point, 4 runs: from 30 s (80 atoms, 12 k-points) to 4.5 min (160 atoms, 4 k-points, cell with vacuum) on 4 vCPUs, summing to 9.1 min.", "r²SCAN single point (80 atoms, 275 k-points): 6 s on one H100 GPU.", "r²SCAN relaxation in a fixed cell (160 atoms, 4 k-points, cell with vacuum, 6 steps): 77 s on 16 vCPUs (Intel Xeon 6975P-C).", "r²SCAN relaxation in a fixed cell (160 atoms, 4 k-points, cell with vacuum, 7 steps): 6 s on one H100 GPU.", "r²SCAN relaxation in a fixed cell, 2 runs (240 atoms, 4 k-points, cell with vacuum): 2.6 min (11 steps) and 4.3 min (7 steps) on 16 vCPUs.", "r²SCAN single point with band energies, 2 runs (240 atoms, 4 k-points, bands at 14 k-points, cell with vacuum): 4.0 to 5.0 min each on 16 vCPUs (AMD EPYC).", "r²SCAN single point with band energies (80 atoms, 2×2×2 k-mesh, bands at 1 k-point): 12 s on 4 vCPUs (AMD EPYC).", "HSE06 single point with band energies (80 atoms, 2×2×2 k-mesh, bands at 1 k-point): 30 s on 32 vCPUs (Intel Xeon).", "HSE06 single point, 2 runs (160 atoms, 4 k-points, cell with vacuum): 5.1 to 6.3 min each on 16 vCPUs (AMD EPYC).", "Together these used 30 vCPU-hours and 12 s of an H100.", "These runs were for 4 cuts of its faces together."]}}